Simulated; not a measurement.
{"formula": "Ru3Sn2S2", "space_group": "R-3m", "property": "plasma frequency and Fermi velocity", "method": {"name": "r²SCAN", "program": "The DFT code and BoltzTraP2 26.3.1", "known_error": "In our tests on 28 metals, its plasma frequencies missed the measured ones by 13% in the median and were mostly too high, most of all in the magnets Fe and FeSn, at 1.7 and 2.6 times the measured."}, "notes": ["BoltzTraP2 interpolated the bands from 264 irreducible k-points. The sums over the Fermi surface are at 300 K, without spin–orbit coupling. The plasma frequency is Drude's, unscreened. All electrons are taken to have one mean free path λ, which isn't calculated. Correlations that make electrons heavier are left out.", "These are the figures of the magnetic order that is given, and can change much with that order.", "The remaining notes are on the crystal's structure and ground state.", "The magnetic orders were compared without spin–orbit coupling, which is strong on Ru, and can change which is lowest.", "r²SCAN can give a metal moments that are too large, or that the real one lacks, and can choose the wrong order."], "caution": "The crystal's structure or ground state is in some doubt; see the notes after the results.", "structure": {"cell": {"a": 5.633, "c": 13.455}, "sites": [["Ru", "9d", 0.5, 0, 0.5], ["Sn", "3a", 0, 0, 0], ["Sn", "3b", 0, 0, 0.5], ["S", "6c", 0, 0, 0.2886]], "relaxed_in": "r²SCAN", "starting_structure": "a calculated one from the Alexandria database"}, "values": {"plasma_frequency_eV": 1.52, "rms_fermi_velocity_1e5_m_per_s": 2.17, "resistivity_times_mean_free_path_1e-16_ohm_m2": 49.1, "lowest_plasma_frequency_eV": 0.96, "highest_plasma_frequency_eV": 1.74, "resistivity_times_mean_free_path_along_best_axis_1e-16_ohm_m2": 38.1, "resistivity_times_mean_free_path_along_worst_axis_1e-16_ohm_m2": 115}, "ground_state": {"method": "r²SCAN", "program": "dft", "energy_above_hull_meV_per_atom": 78, "magnetic_order": "antiferromagnetic", "kind_of_order_is_decided_in_this_method": false}, "notes_on_the_results": {"notes": ["The plasma frequency is 1.74 eV in the ab plane and 0.96 along c, with a root mean square of 1.52. On their own k-mesh, these sums have 0.33 states per eV and atom at the Fermi level.", "The resistivity times λ is 38.1 × 10⁻¹⁶ Ω m² in the ab plane and 115 along c, with a harmonic mean of 49.1.", "The remaining notes are on the crystal's structure and ground state.", "The magnetic order is undecided, since the lowest states are too close to rank with confidence."]}, "run_times": {"this_property": ["r²SCAN single point with band energies, 5 runs (14 atoms, 392 k-points, spin-polarised): from 21 s (bands at 40 k-points) to 60 s (bands at 98 k-points) on 16 vCPUs, summing to 3.5 min.", "BoltzTraP2, band interpolation and Boltzmann transport, 3 runs (14 atoms, 12 bands): from 4 s (40 irreducible k-points) to 6 s (264 irreducible k-points) on 4 vCPUs (Intel Xeon), summing to 14 s.", "Together these used 57 vCPU-minutes."]}}